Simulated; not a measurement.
{"formula": "CaCuSb", "space_group": "P6_3/mmc", "property": "surface energy and work function", "of": {"face": "(1 0 -1 0)", "termination": "Cu (out of CuSb), with Sb (out of CuSb) at 1.28 Å and 2 Ca at 2.56 Å beneath it as cut"}, "method": {"name": "r²SCAN on a slab", "program": "dft", "known_error": "In our r²SCAN tests, work functions were 0.2 eV too low on average and up to 0.7 (37 faces of 16 crystals), and five elements' mean surface energies within 21% of measurement; compounds' are untested."}, "notes": ["The surface stress is rough: in our test on one face of a metal, it went from 0.8 to 1.9 N/m with the mesh and the thickness.", "The cut isn't flat, but goes round some atoms.", "The cut breaks 21.9 Ca–Cu (3.29 Å), 11.0 Ca–Sb (3.29 Å) and 5.5 Cu–Sb (2.56 Å) bonds per nm², for the two new faces together.", "The slab is bare and stoichiometric. A learned potential (PET-OMat) chose its cut and starting positions, from which r²SCAN relaxed it. A reconstruction may have been missed, and no other thickness was tried.", "The values leave out spin–orbit coupling."], "caution": "Some of these results are doubtful; see the notes after them.", "values": {"surface_energy_J_per_m2": 0.83, "work_function_eV": null, "tensile_surface_stress_averaged_over_directions_N_per_m": -0.3, "outer_atoms_move_out_from_slab_middle_A": {"Cu": -0.37}}, "structure": {"cell": {"a": 4.432, "c": 8.241}, "sites": [["Ca", "2a", 0, 0, 0], ["Cu", "2c", "1/3", "2/3", 0.25], ["Sb", "2d", "1/3", "2/3", 0.75]], "relaxed_in": "r²SCAN", "starting_structure": "a measured one from the Crystallography Open Database", "slab": {"atoms": 24, "thickness_A": 15.4, "surface_cell": {"a": 4.43, "b": 8.24, "gamma": 90.0}}}, "ground_state": {"method": "r²SCAN", "program": "dft", "energy_above_hull_meV_per_atom": 0, "magnetic_order": "none"}, "notes_on_the_results": {"notes": ["The crystal has next to no gap, but the slab has one of 0.49 eV, and its Fermi level is taken at the middle of that. So its levels are unreliable, and aren't given as values.", "The remaining notes are on the crystal's structure and ground state.", "The ground state's bands, in r²SCAN, touch or overlap only slightly, and that functional can close a real gap.", "Spin–orbit coupling takes the ground state's density of states at the Fermi level from 0.02 to 0.06 per eV per atom."]}, "run_times": {"this_property": ["The learned potential PET-OMat, first guess at the structure, which DFT may not use (6 atoms): 11 s on 4 vCPUs (AMD EPYC).", "The learned potential PET-OMat, screening and relaxations of candidate slabs, 3 runs (at most 112 atoms): from 26 s (1 face) to 4.0 min (13 faces) on 16 vCPUs, summing to 5.0 min.", "r²SCAN relaxation in a fixed cell, 3 runs (cell with vacuum): from 32 s (24 atoms, 45 k-points, 4 steps) to 52 s (30 atoms, 36 k-points, 5 steps) on 16 vCPUs (AMD EPYC), summing to 2.0 min.", "r²SCAN single point, 4 runs: from 30 s (12 atoms, 832 k-points) to 42 s (30 atoms, 65 k-points, cell with vacuum) on 16 vCPUs (AMD EPYC), summing to 2.4 min.", "r²SCAN single point, 2 runs (6 atoms): 45 s (1,547 k-points) and 1.7 min (1,560 k-points) on 4 vCPUs (AMD EPYC).", "r²SCAN single point with band energies (24 atoms, 91 k-points, bands at 26 k-points, cell with vacuum): 55 s on 16 vCPUs (AMD EPYC).", "Together these used 2.9 vCPU-hours.", "These runs were for 3 cuts of its faces together."]}}